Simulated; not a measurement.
{"formula": "Sr3MgPtO6", "space_group": "R-3c", "property": "point defect", "of": {"defect": "Li on Sr's site"}, "method": {"name": "r²SCAN supercell at one k-point, searched from several starting structures in PBEsol, corrected for its size, and set against HSE06's band edges", "program": "VASP 6.6.1, with our DFT code for the band edges and the permittivity, and pydefect 0.10.1 for the correction", "known_error": "Twenty-four acceptors' levels were 0.26 eV from measured ones on average, and mostly too deep, and localised holes were up to 0.8 eV too deep; formation energies were 0.5 eV off for Schottky and Frenkel pairs, nearly all in halides, and a like calculation of neutral oxygen vacancies was 0.8 eV off."}, "notes": ["Charges from +1 to −1 were calculated, in a supercell of 66 atoms whose images lie 9.6 Å apart. There, at one mean-value k-point, away from Γ, VASP relaxed eleven defect structures with PBEsol, and then, with r²SCAN, the best at each charge that the defect held. A relaxation stops, often at its first step in the second functional, once it is predicted to gain under 4 meV more in the first or 8 meV in the second, and that gain is counted. One that runs out of steps may have up to 50 meV left. The size correction (after Kumagai and Oba) uses a static permittivity of 11.6 to 11.9 by axis.", "Only the nearest neighbours are listed, so longer bonds may be left out. In such a compound of Pt, HSE06's gap may be too wide as well as too narrow, and the levels' depths err with it. The edges' error also passes into the formation energies of charged states, and of those with a shallow or localised carrier.", "The remaining notes are on the crystal's structure and ground state.", "In our tests on compounds of Rh, Ir, Pd, Pt or Au with oxygen or a halogen, the gap in r²SCAN was typically 30 to 50% narrower than HSE06's, which may itself be too wide."], "caution": "Some of these results are doubtful; see the notes after them.", "values": {"host_band_gap_eV": 4.49, "stable_charges": [0, -1], "further_charges_may_be_stable": true, "transition_levels": [{"charges": "0/-1", "above_valence_band_eV": 0.87, "below_conduction_band_eV": 3.62, "kind": "hole localised at the defect"}], "formation_energy_with_fermi_level_at_valence_band_top_eV": {"0": 1.65, "-1": 2.52}, "formation_energy_with_fermi_level_in_mid_gap_eV": 0.28, "growth_for_these_energies": {"favours_the_defect": "most", "chemical_potentials_from_elements_at_0_K_eV": {"Li": -2.44, "Sr": -5.07}, "in_equilibrium_with": ["O₂ gas at 1000 K and 1 bar", "solid MgO from the Materials Project", "solid Li₂PtO₃ from the Materials Project", "solid Li₈PtO₆ from the Materials Project"]}, "unpaired_electrons": {"0": 1, "-1": 0}, "capture_of_a_carrier": {"charge_before": 0, "captures": "electron", "zero_phonon_line_eV": 3.62, "relaxation_energy_eV": 0.72, "mean_phonon_energy_meV": 67, "huang_rhys_factor": 10.7, "classical_barrier_to_nonradiative_capture_eV": 2.92, "emission_peak_if_radiative_eV": 2.9, "emission_width_at_300_K_eV": 0.56}}, "structure": {"cell": {"a": 9.637, "c": 11.114}, "sites": [["Sr", "18e", 0.3655, 0, 0.25], ["Mg", "6a", 0, 0, 0.25], ["Pt", "6b", 0, 0, 0], ["O", "36f", 0.0211, 0.1724, 0.3841]], "relaxed_in": "r²SCAN", "starting_structure": "a measured one from the Crystallography Open Database"}, "ground_state": {"method": "r²SCAN", "program": "our DFT code", "energy_above_hull_meV_per_atom": 0, "magnetic_order": "none"}, "notes_on_the_results": {"notes": ["Aligned by the mean electrostatic potential, HSE06's valence-band top lies 0.89 eV below r²SCAN's, and its conduction-band bottom 0.49 eV above r²SCAN's, whose gap is 3.11 eV with the supercell's settings. These values leave out spin–orbit coupling, which narrows the ground state's gap by 0.07 eV. Unless it is said below, a deep level stays put while those edges move, so its depth changes by that edge's shift.", "At the level (0/−1) the hole is localised on a single Pt (one with 6 O neighbours). Its energy is taken from the orbital that it empties, in the distorted cell with that orbital filled, since r²SCAN would spread it out, and moves with the valence-band top from r²SCAN to HSE06. It isn't known whether the defect can turn positive, since no starting structure put a second hole into the first one's distortion.", "At a charge of −1, it has 3 O at 1.94 to 2.12 Å, where Sr had 8 O at 2.47 to 2.72 Å (of which 5 O are now 2.90 to 3.61 Å away), and lies 0.8 Å off the site. At a charge of 0 the defect has the localised hole. 53% of its orbital is on one Pt, with 32% in all on three O nearby. The Pt's 6 bonds to O, of 2.04 Å, shorten by between 0.00 and 0.07 Å.", "At a charge of 0 the defect can capture an electron from the conduction-band bottom, which frees 3.62 eV. The atoms then move, by 1.6 amu^½ Å in mass-weighted distance, and give 0.72 eV to phonons, so the emission peaks at 2.90 eV. Of that relaxation, 0.32 eV is the correction for the cell's size, mostly for the ions' polarisation beyond it. The motion and its forces are only those within the cell. By the forces that set off that motion, the phonons' mean energy is 67 meV, and so the Huang–Rhys factor is 11. That makes the band 0.52 eV wide at half its height in the cold, and 0.56 eV at 300 K. The two states' parabolas cross 2.9 eV up, which is the classical barrier to capture without light. Any error in HSE06's gap passes into these energies. Stiff modes rule the phonons' mean energy, so the Huang–Rhys factor is a lower bound. The electron is taken from its band's edge, though by this method it first traps itself in this crystal, by 1.21 eV, which would lower the zero-phonon line by as much. In our tests in GaN, this method's emission peaks were 0.15 to 0.9 eV too low.", "By this method a hole also traps itself in the perfect crystal, by 0.37 eV, so no more than the rest of its depth binds it to the defect.", "O₂ is taken as no richer than at 1000 K and 1 bar, and all else is at 0 K. With the Fermi level less than 1.97 eV below the conduction-band bottom its energy is below zero, so it would form until it had pushed the Fermi level back."]}, "run_times": {"this_property": ["Our DFT code, r²SCAN single point (22 atoms, 32 k-points): 12 s on 4 vCPUs (AMD EPYC).", "Our DFT code, HSE06 single point with band energies (22 atoms, 3×3×3 k-mesh, bands at 3 k-points): 65 s on 16 vCPUs (AMD EPYC).", "Our DFT code, r²SCAN single point with band energies (22 atoms, 80 k-points, bands at 4 k-points): 21 s on 4 vCPUs (AMD EPYC).", "Our DFT code, r²SCAN DFPT Γ-point phonons, permittivity and Born charges with their ground state (22 atoms, 32 k-points, further k-points of its own for the field's response): 38 s on 16 vCPUs (AMD EPYC).", "pydefect, finite-size charge corrections, 23 runs: 2 to 3 s each on 4 vCPUs (AMD EPYC), summing to 48 s.", "Its runs, timed or not, include those on the perfect crystal, and any on an element, but not those behind its hull of competing phases."]}}